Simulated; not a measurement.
{"formula": "Ge2S3", "space_group": "Pnma", "property": "doping limits", "method": {"name": "r²SCAN+rVV10 supercells of the charged native defects, at one k-point, corrected for their size, and set against HSE06's band edges", "program": "VASP 6.6.1, with our DFT code for the band edges and the permittivity, and pydefect 0.10.1 for the correction", "known_error": "Where two crystals' limits differed by 0.75 eV or more, the one with the lower value had reached the higher measured carrier density in 26 of 26 p-type pairs, mostly against three oxides, and 36 of 47 n-type ones, and in wide gaps the limits can be too hopeful by 0.7 eV or more."}, "notes": ["A limit is the Fermi level at which the first of these native defects costs nothing, and says nothing of whether a dopant dissolves or is shallow."], "caution": "Some of these results are doubtful; see the notes after them.", "values": {"host_band_gap_eV": 0.99, "p_type_limit_above_valence_band_eV": null, "n_type_limit_below_conduction_band_eV": -0.44, "growth_for_these_limits": "the only one that competing phases leave"}, "structure": {"cell": {"a": 8.741, "b": 3.472, "c": 13.639}, "sites": [["Ge", "4c", 0.0546, 0.25, 0.1631], ["Ge", "4c", 0.1523, 0.25, 0.5518], ["S", "4c", 0.025, 0.25, 0.3962], ["S", "4c", 0.1759, 0.25, -0.0011], ["S", "4c", 0.2664, 0.25, 0.709]], "relaxed_in": "r²SCAN+rVV10", "starting_structure": "a guess, made by putting other elements into another crystal's structure, and relaxing or resizing it with learned potentials"}, "ground_state": {"method": "r²SCAN+rVV10", "program": "our DFT code", "energy_above_hull_meV_per_atom": 83, "magnetic_order": "none"}, "notes_on_the_results": {"notes": ["The limits are from vacancies of Ge and S; interstitial Ge and S; the antisites Ge on S and S on Ge. Net charges are in brackets, with any spin. The elements' usual charges are no guide here, so each is taken with its electrons paired at growing charges of both signs, up to one that is too great for it, and beyond 4 only as far as its ions' full charges lead. Unpaired electrons are tried where one of those states has a level for them. A listed state needn't be the defect's stable one anywhere in the gap, and at a high charge may include carriers that the host traps beside it. A defect that rebuilds its bonds in a way that wasn't calculated may cost less, which would make a limit too hopeful. The supercell has 80 atoms, and its images lie 11.2 Å apart. There, at one mean-value k-point, away from Γ, VASP relaxed 120 defect structures with PBEsol, and then, with r²SCAN+rVV10, each defect's best at each charge that it held. A relaxation stops, often at its first step in the second functional, once it is predicted to gain under 4 meV more in the first or 8 meV in the second, and that gain is counted. One that runs out of steps may have up to 50 meV left. The size correction (after Kumagai and Oba) uses a static permittivity of 13 to 21 by axis.", "Aligned by the mean electrostatic potential, HSE06's valence-band top lies 0.24 eV below r²SCAN+rVV10's, and its conduction-band bottom 0.23 eV above r²SCAN+rVV10's, whose gap is 0.52 eV with the supercell's settings. The chemical potentials are bounded by the crystal's competing phases, calculated in our DFT code with r²SCAN+rVV10 at 0 K. Any lower form of its own formula is ignored. These energies put the crystal 83 meV per atom above its competing phases of other formulas, so it is taken as level with them, which narrows the chemical potentials' range or fixes them. No growth is in equilibrium with so unstable a crystal. Its own atoms' chemical potentials are on average 0.08 eV higher than those that are used, and one element's may be many times that, which could shift a limit either way.", "p-type limit: not settled, since the whole cell rearranged around Ge on S (6+), which might pin first. The structures that did settle put it at 0.12 eV or more, counted from the valence-band top into the gap. With the Fermi level at that value, interstitial Ge (2+) costs nothing. This is with chemical potentials, counted from the elements at 0 K, of 0.00 eV for Ge and −0.60 eV for S, in equilibrium with elemental Ge and solid GeS₂ from the Materials Project.", "In that growth, with the Fermi level at the valence-band top, the formation energies, in the order in which the donors would pin it, are −0.25 eV for interstitial Ge (2+), −0.03 eV for Ge on S (2+), 0.14 eV for the S vacancy (2+), 0.32 eV for Ge on S (4+), 0.42 eV for interstitial Ge (4+), 0.67 eV for Ge on S (3+, spin 1/2), 0.56 eV for Ge on S (+, spin 1/2), 1.19 eV for interstitial S (2+) and 2.00 eV for S on Ge (+, spin 1/2). Where a defect costs more at a greater charge, by these energies it never takes that charge with the Fermi level in the gap. Interstitial Ge (2+) has 5 S at 2.55 to 2.78 Å and 1 Ge at 2.66 Å.", "n-type limit: −0.44 eV, counted from the conduction-band bottom into the gap, and so inside the band. Only with the Fermi level there would Ge on S (2−) cost nothing. This is in the same growth.", "In that growth, with the Fermi level at the conduction-band bottom, the formation energies, in the order in which the acceptors would pin it, are 0.89 eV for Ge on S (2−), 0.92 eV for the Ge vacancy (2−), 2.10 eV for the Ge vacancy (4−), 2.03 eV for the Ge vacancy (3−, spin 1/2), 2.19 eV for interstitial Ge (2−), 1.38 eV for Ge on S (−, spin 1/2), 3.19 eV for S on Ge (2−) and 1.70 eV for the Ge vacancy (−, spin 1/2). Where a defect costs more at a greater charge, by these energies it never takes that charge with the Fermi level in the gap. Ge on S (2−) has 4 Ge at 2.50 to 2.93 Å, where S had 3 Ge at 2.40 to 2.43 Å.", "The Ge vacancy (2+), the Ge vacancy (+), the S vacancy (4+), the S vacancy (3+), interstitial S (4+), interstitial S (3+) and S on Ge (2+) are left out, since each doesn't hold that charge here, and takes electrons from the valence band or from distant atoms. The S vacancy (2−), the S vacancy (−), interstitial Ge (4−), interstitial Ge (−), interstitial Ge (3−), interstitial S (2−), interstitial S (−), Ge on S (4−), Ge on S (3−), S on Ge (4−), S on Ge (−) and S on Ge (3−) are left out, since each doesn't hold that charge here, and gives electrons to the conduction band or to distant atoms. Whether a defect holds a charge was tested only in PBEsol or r²SCAN, so a state that is left out might be held with the Fermi level between r²SCAN's band edge and HSE06's. The n-type limit lies beyond r²SCAN's own band edge, so such a state could pin the Fermi level sooner. A hole or an electron in a wide orbital that is made of a band's own states is taken to move with that band's edge from r²SCAN to HSE06. The formation energies above include that change, which is 0.23 eV for Ge on S (+, spin 1/2), 0.23 eV for Ge on S (3+, spin 1/2), 0.24 eV for the Ge vacancy (−, spin 1/2), 0.94 eV for interstitial Ge (2−) and 0.47 eV for S on Ge (2−).", "The remaining notes are on the crystal's structure and ground state.", "At its size, the gap in r²SCAN+rVV10 is typically 20 to 40% too narrow, by our tests, and can be under half the real one."]}, "run_times": {"this_property": ["Our DFT code, r²SCAN single point, 2 runs (20 atoms): 10 s (20 k-points) and 21 s (96 k-points) on 4 vCPUs.", "Our DFT code, r²SCAN single point with band energies, 2 runs (20 atoms, 60 k-points): 8 s (bands at 26 k-points) and 14 s (bands at 85 k-points) on 16 vCPUs (AMD EPYC).", "Our DFT code, r²SCAN single point with band energies (20 atoms, 60 k-points, bands at 7 k-points): 15 s on 4 vCPUs (AMD EPYC).", "Our DFT code, HSE06 single point with band energies (20 atoms, 32 k-points, bands at 5 k-points): 3.5 min on 32 vCPUs (AMD EPYC).", "Our DFT code, r²SCAN single point with band energies (20 atoms, 72 k-points, bands at 4 k-points): 23 s on 4 vCPUs (Intel Xeon).", "Our DFT code, r²SCAN DFPT Γ-point phonons, permittivity and Born charges with their ground state (20 atoms, 96 k-points, further k-points of its own for the field's response): 1.8 min on 16 vCPUs (AMD EPYC).", "pydefect, finite-size charge corrections, 138 runs: 2 to 4 s each on 4 vCPUs, summing to 5.2 min.", "Its runs, timed or not, include those on the perfect crystal, and any on an element, but not those behind its hull of competing phases."]}}